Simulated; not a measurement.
{"formula": "LaCu7Zn5", "space_group": "Imm2", "property": "orbital make-up of the electronic states", "method": {"name": "r²SCAN, with Löwdin's projections of the states", "program": "our DFT code", "known_error": "In our tests on 61 crystals, our DFT code and VASP agreed within 0.05 eV on a centre and 1 point on a share nine times in ten, but another choice of orbitals often changes a share by 10 to 60% of itself, and typically moves a centre by 0.1 eV, or by 0.3 for an early metal's d and 0.7 for a metal's p."}, "notes": ["Our DFT code projects the states on free atoms' orbitals, made orthogonal by Löwdin's method, and our own script averages over energy, so counts and shares are approximate.", "A shell's centre is the mean energy of the middle 80% of its filled states, over all its element's atoms, and its marks are the means around their 10% and 90% points. Its count includes its share of the bonds, so a formally empty shell has one too.", "In our tests against measurement (in arXiv:1505.05245 and arXiv:2007.11150), r²SCAN put the d states of Zn and Cd 1.6 to 3.2 eV too high.", "Energies are from the Fermi level, and states are counted down to −12 eV, or −17 for La 5d and Zn 3d. A shell may have gaps between its marks, so its centre is a mean and needn't be a level. Weight in a distant band can pull a mark far out, and the centre too.", "Densities of states are of both spins, and are converged to about 5%, except beside narrow peaks and in dips. Those at the Fermi level are averaged over about 0.1 eV, so beside a steep edge they take in its tail.", "The d shell of La is wide enough to take in part of the neighbours' states, so its weight in the filled states and at the Fermi level can be too high.", "The f shell of La is empty in the free atom, so its count is mixed in from other states, and its weight in the filled states and at the Fermi level depends much on the projection."], "caution": "Some of these results are doubtful; see the notes after them.", "values": {"filled_shells": {"La 5d": {"electrons_per_atom": 2.9, "centre_eV": -2.34, "lower_mark_eV": -6.6, "upper_mark_eV": -0.2}, "La 4f": {"electrons_per_atom": 0.2, "centre_eV": -2.13, "lower_mark_eV": -5.4, "upper_mark_eV": -0.3}, "Cu 3d": {"electrons_per_atom": 9.8, "centre_eV": -3.07, "lower_mark_eV": -4.1, "upper_mark_eV": -2.2}, "Zn 3d": {"electrons_per_atom": 10.0, "centre_eV": -7.67, "lower_mark_eV": -8.3, "upper_mark_eV": -7.1}}, "states_at_the_fermi_level_per_eV_per_atom": 0.38, "mean_states_per_eV_per_atom_in_ranges_from_the_fermi_level": {"−1.5 to 0 eV": 0.36, "−0.3 to 0 eV": 0.4, "0 to 0.3 eV": 0.38, "0 to 1.5 eV": 0.32}, "shares_at_the_fermi_level_percent": {"La 5d": 26, "Cu 3d": 14, "La 4f": 1, "Zn 3d": 1, "the rest": 58}, "states_at_the_fermi_level_per_eV_per_atom_of_its_element": {"La 5d": 1.29, "La 4f": 0.073, "Cu 3d": 0.097, "Zn 3d": 0.011}}, "structure": {"cell": {"a": 4.833, "b": 8.809, "c": 8.752}, "sites": [["La", "2a", 0, 0, 0], ["Cu", "2a", 0, 0, 0.3561], ["Cu", "2a", 0, 0, 0.6375], ["Cu", "2b", 0, 0.5, 0.7314], ["Cu", "4d", 0, 0.2613, 0.4937], ["Cu", "4d", 0, 0.3587, 0.992], ["Zn", "2b", 0, 0.5, 0.2561], ["Zn", "8e", 0.2487, 0.2528, 0.744]], "relaxed_in": "r²SCAN", "starting_structure": "a calculated one from the Alexandria database"}, "ground_state": {"method": "r²SCAN", "program": "our DFT code", "energy_above_hull_meV_per_atom": 69, "magnetic_order": "none"}, "notes_on_the_results": {"notes": ["Within 1.5 eV of the Fermi level the density of states, per eV and atom and averaged over about 0.1 eV, is highest (0.45) at −0.25 eV. Within 1.5 eV of the Fermi level it is lowest (0.21) at +1.35 eV.", "The rest of the states lies in shells that aren't named, such as most elements' outer s, or in no orbital, as between the atoms. At the Fermi level it is so large that the named shells are a poor description. Most metals' empty p shells aren't projected on, so their neighbours' counts and shares take in part of that weight."]}, "run_times": {"this_property": ["Our DFT code, r²SCAN single point with density of states (13 atoms, 9×9×9 k-mesh, 16×16×16 k-mesh for the density of states): 4.1 min on 16 vCPUs (Intel Xeon)."]}}